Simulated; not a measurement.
{"formula": "Na2Tl2PdO6", "space_group": "C2/m", "property": "Bader charges", "method": {"name": "r²SCAN, with Bader's analysis of the density", "program": "our DFT code", "known_error": "In our tests on over 100 crystals, our DFT code's and VASP's mean charges of an element differed by 0.01 e in the median, and by about 0.3 e at most, in perchlorates, where our DFT code's match a calculation with all the electrons."}, "notes": ["A Bader charge is not an oxidation state: in a salt it's usually smaller, and in an alloy it also counts how the atoms share the space.", "Our own script averages the atoms' charges, and gives any maximum of the density on a bond between two like atoms of a non-metal or metalloid to those atoms.", "The values leave out spin–orbit coupling.", "The remaining notes are on the crystal's structure and ground state.", "In our tests on compounds of Rh, Ir, Pd, Pt or Au with oxygen or a halogen, the gap in r²SCAN was typically 30 to 50% narrower than HSE06's, which may itself be too wide."], "values": {"mean_charges_e": {"Na": 0.88, "Tl": 1.51, "Pd": 1.48, "O": -1.04}, "mean_basin_volumes_Å3": {"Na": 8.7, "Tl": 16.6, "Pd": 11.0, "O": 15.1}}, "structure": {"cell": {"a": 5.751, "b": 9.724, "c": 5.753, "beta": 107.82}, "sites": [["Na", "4g", 0, 0.1584, 0], ["Tl", "4h", 0, 0.3361, 0.5], ["Pd", "2c", 0, 0, 0.5], ["O", "4i", 0.2282, 0, 0.2986], ["O", "8j", 0.2064, 0.1515, 0.7037]], "relaxed_in": "r²SCAN", "starting_structure": "a calculated one from the Alexandria database"}, "ground_state": {"method": "r²SCAN", "program": "our DFT code", "energy_above_hull_meV_per_atom": 37, "magnetic_order": "none"}, "run_times": {"this_property": ["Our DFT code, r²SCAN single point with Bader charges (11 atoms, 256 k-points): 27 s on 4 vCPUs (Intel Xeon)."]}}